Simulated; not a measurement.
{"series": "Cr on Al's site in different crystals", "what_changes": "the host, in order of its band gap", "about": "These values are gathered from the members' own records, and the series may have further members that aren't given here. A pair of members is compared in the methods that have both. The methods disagree on it if two put it in opposite orders, each by more than any stated margin, and it's otherwise too close to tell if one is within that margin. Signs are counted likewise. A percentage is null where the mean size is within the margin. Agreement between methods doesn't show that they're right.", "quantities": [{"quantity": "the donor level, at which it stops being positive, in eV below the conduction-band bottom", "methods_and_checks": ["Each member is one guest atom in a supercell at one k-point, corrected for the cell's size, and usually by a larger cell in r²SCAN, which in narrow gaps has four. With VASP its structures were searched for in PBEsol and relaxed in r²SCAN, with rVV10 where that is named. The hybrids HSE06 and DD-RSH-CAM, in our DFT code, start mainly from those and from each other's, and r²SCAN's levels are set against HSE06's band edges, so the three aren't independent. Spin–orbit coupling is left out. Where an element has several sites, members may be on different ones. A value that isn't settled is left out, and the members' own records have further doubts. On 104 measured levels r²SCAN was 14% of the gap off on average, which passed our mark. It missed on 3d metals on a site and in Ge. On 105 measured levels HSE06 was 13% of the gap off on average, which passed our mark. It missed on 3d metals on a site, on interstitials and in Ge. On 98 measured levels DD-RSH-CAM was 16% of the gap off on average, which passed our mark. It missed on 3d metals on a site, on interstitials, in Ge, on single acceptors, on interstitial hydrogen and on 3d metals. The tests of the method as it's run here weren't blind: the calculation, and our rules for which values count, were refined after results on those cases had been seen, though nothing was fitted to them. In earlier blind tests against measurement, all three passed our mark on hydrogen and missed it on single donors, and r²SCAN passed it on 3d metals and missed it on single acceptors. A level in the gap is never negative, so the tally of signs says nothing here."], "members": [{"member": "In3AlAs4 (P-43m)", "r²SCAN+rVV10": 0.62, "HSE06": 0.86, "DD-RSH-CAM": 1.15}, {"member": "GaAlSb2 (P-4m2)", "note": "None was found in DD-RSH-CAM. None is counted, though there may be one, in r²SCAN+rVV10.", "HSE06": 1.07}, {"member": "Al2SbAs (P-4m2)", "note": "None was found in HSE06 and DD-RSH-CAM.", "r²SCAN+rVV10": 1.16}, {"member": "Ga7AlAs8 (F-43m)", "note": "It isn't settled in DD-RSH-CAM.", "r²SCAN": 1.15, "HSE06": 1.34}, {"member": "Al4Sb3As (P-43m)", "note": "None was found in HSE06 and DD-RSH-CAM.", "r²SCAN+rVV10": 1.21}, {"member": "Ga3AlAs4 (P-43m)", "r²SCAN": 1.25, "HSE06": 1.48, "DD-RSH-CAM": 1.85}, {"member": "Al8SbAs7 (F-43m)", "note": "It isn't settled in DD-RSH-CAM.", "r²SCAN": 1.21, "HSE06": 1.49}, {"member": "AlSb (F-43m)", "note": "It isn't settled in DD-RSH-CAM.", "r²SCAN+rVV10": 1.46, "HSE06": 1.72}, {"member": "GaAlAs2 (P-4m2)", "r²SCAN": 1.37, "HSE06": 1.61, "DD-RSH-CAM": 1.89}, {"member": "AlAs (F-43m)", "r²SCAN": 1.53, "HSE06": 1.8, "DD-RSH-CAM": 2.01}, {"member": "InAl3As4 (P-43m)", "note": "None was found in DD-RSH-CAM.", "r²SCAN": 1.77, "HSE06": 2.07}, {"member": "Ga3AlP4 (P-43m)", "r²SCAN": 1.67, "HSE06": 1.96, "DD-RSH-CAM": 2.25}, {"member": "InAlP2 (P-4m2)", "note": "None was found in DD-RSH-CAM.", "r²SCAN": 1.78, "HSE06": 2.11}, {"member": "AlP (F-43m)", "r²SCAN": 1.43, "HSE06": 1.76, "DD-RSH-CAM": 2.1}, {"member": "GaAl3P4 (P-43m)", "r²SCAN": 1.54, "HSE06": 1.86, "DD-RSH-CAM": 2.22}, {"member": "InAl3P4 (P-43m)", "r²SCAN": 1.76, "HSE06": 2.12, "DD-RSH-CAM": 2.47}, {"member": "YAl3N4 (Cm)", "note": "It was also given starting structures that our other runs suggested, which other members may have lacked.", "r²SCAN": 1.61, "HSE06": 1.99, "DD-RSH-CAM": 2.61}, {"member": "InAl7N8 (Cm)", "r²SCAN": 1.87, "HSE06": 2.28, "DD-RSH-CAM": 3.0}, {"member": "Al7BN8 (Cm)", "r²SCAN": 2.28, "HSE06": 2.64, "DD-RSH-CAM": 3.4}, {"member": "LaAlO3 (R-3c)", "r²SCAN": 3.47, "HSE06": 4.03, "DD-RSH-CAM": 4.91}, {"member": "GaAl7N8 (Cm)", "r²SCAN": 2.43, "HSE06": 2.83, "DD-RSH-CAM": 3.6}, {"member": "ScAl7N8 (Cm)", "r²SCAN": 2.58, "HSE06": 2.94, "DD-RSH-CAM": 3.66}, {"member": "AlN (P6_3mc)", "r²SCAN": 2.72, "HSE06": 3.11, "DD-RSH-CAM": 3.91}, {"member": "Y3Al5O12 (Ia-3d)", "note": "It has no larger supercell.", "r²SCAN": 4.2, "HSE06": 4.68, "DD-RSH-CAM": 6.12}, {"member": "MgAl2O4 (Fd-3m)", "note": "It has no larger supercell.", "r²SCAN": 5.31, "HSE06": 5.7, "DD-RSH-CAM": 7.21}, {"member": "Al2O3 (R-3c)", "r²SCAN": 6.14, "HSE06": 6.62, "DD-RSH-CAM": 8.08}, {"member": "AlF3 (R-3c)", "note": "It has no larger supercell.", "r²SCAN": 7.87, "HSE06": 8.37, "DD-RSH-CAM": 11.6}], "agreement": {"margin": 0.05, "all methods": {"on_each_member's_sign": {"agree": 24, "disagree": 0}, "on_each_pair's_order": {"agree": 240, "disagree": 3, "too_close_to_tell": 7}}, "r²SCAN against HSE06": {"on_each_member's_sign": {"agree": 22, "disagree": 0}, "on_each_pair's_order": {"agree": 224, "disagree": 0, "too_close_to_tell": 7}, "mean_difference": -0.357, "mean_absolute_difference_as_percent_of_the_mean_size": 12.1, "mean_absolute_difference_in_changes_between_members_as_percent_of_their_mean_size": 5.8}, "DD-RSH-CAM against HSE06": {"on_each_member's_sign": {"agree": 19, "disagree": 0}, "on_each_pair's_order": {"agree": 166, "disagree": 1, "too_close_to_tell": 4}, "mean_difference": 0.811, "mean_absolute_difference_as_percent_of_the_mean_size": 26.3, "mean_absolute_difference_in_changes_between_members_as_percent_of_their_mean_size": 33.3}, "r²SCAN+rVV10 against HSE06": {"on_each_member's_sign": {"agree": 2, "disagree": 0}, "on_each_pair's_order": {"agree": 1, "disagree": 0}, "mean_difference": -0.25, "mean_absolute_difference_as_percent_of_the_mean_size": 19.4, "mean_absolute_difference_in_changes_between_members_as_percent_of_their_mean_size": 2.3}}}, {"quantity": "the acceptor level, at which it turns negative, in eV above the valence-band top", "methods_and_checks": ["Each member is one guest atom in a supercell at one k-point, corrected for the cell's size, and usually by a larger cell in r²SCAN, which in narrow gaps has four. With VASP its structures were searched for in PBEsol and relaxed in r²SCAN, with rVV10 where that is named. The hybrids HSE06 and DD-RSH-CAM, in our DFT code, start mainly from those and from each other's, and r²SCAN's levels are set against HSE06's band edges, so the three aren't independent. Spin–orbit coupling is left out. Where an element has several sites, members may be on different ones. A value that isn't settled is left out, and the members' own records have further doubts. On 104 measured levels r²SCAN was 14% of the gap off on average, which passed our mark. It missed on 3d metals on a site and in Ge. On 105 measured levels HSE06 was 13% of the gap off on average, which passed our mark. It missed on 3d metals on a site, on interstitials and in Ge. On 98 measured levels DD-RSH-CAM was 16% of the gap off on average, which passed our mark. It missed on 3d metals on a site, on interstitials, in Ge, on single acceptors, on interstitial hydrogen and on 3d metals. The tests of the method as it's run here weren't blind: the calculation, and our rules for which values count, were refined after results on those cases had been seen, though nothing was fitted to them. In earlier blind tests against measurement, all three passed our mark on hydrogen and missed it on single donors, and r²SCAN passed it on 3d metals and missed it on single acceptors. A level in the gap is never negative, so the tally of signs says nothing here."], "members": [{"member": "In3AlAs4 (P-43m)", "r²SCAN+rVV10": 0.9, "HSE06": 0.66, "DD-RSH-CAM": 0.38}, {"member": "GaAlSb2 (P-4m2)", "note": "A spread carrier makes it less sure in DD-RSH-CAM.", "r²SCAN+rVV10": 0.6, "HSE06": 0.39, "DD-RSH-CAM": 0.29}, {"member": "Al2SbAs (P-4m2)", "r²SCAN+rVV10": 1.0, "HSE06": 0.79, "DD-RSH-CAM": 0.74}, {"member": "Ga7AlAs8 (F-43m)", "r²SCAN": 0.88, "HSE06": 0.66, "DD-RSH-CAM": 0.44}, {"member": "Al4Sb3As (P-43m)", "r²SCAN+rVV10": 0.96, "HSE06": 0.7, "DD-RSH-CAM": 0.49}, {"member": "Ga3AlAs4 (P-43m)", "r²SCAN": 0.96, "HSE06": 0.74, "DD-RSH-CAM": 0.52}, {"member": "Al8SbAs7 (F-43m)", "r²SCAN": 1.17, "HSE06": 0.93, "DD-RSH-CAM": 0.81}, {"member": "AlSb (F-43m)", "r²SCAN+rVV10": 0.82, "HSE06": 0.55, "DD-RSH-CAM": 0.42}, {"member": "GaAlAs2 (P-4m2)", "r²SCAN": 1.05, "HSE06": 0.83, "DD-RSH-CAM": 0.63}, {"member": "AlAs (F-43m)", "r²SCAN": 1.32, "HSE06": 1.06, "DD-RSH-CAM": 0.86}, {"member": "InAl3As4 (P-43m)", "r²SCAN": 1.2, "HSE06": 0.95, "DD-RSH-CAM": 0.69}, {"member": "Ga3AlP4 (P-43m)", "r²SCAN": 1.37, "HSE06": 1.13, "DD-RSH-CAM": 0.98}, {"member": "InAlP2 (P-4m2)", "r²SCAN": 1.17, "HSE06": 0.88, "DD-RSH-CAM": 0.66}, {"member": "AlP (F-43m)", "r²SCAN": 1.66, "HSE06": 1.39, "DD-RSH-CAM": 1.24}, {"member": "GaAl3P4 (P-43m)", "r²SCAN": 1.56, "HSE06": 1.29, "DD-RSH-CAM": 1.11}, {"member": "InAl3P4 (P-43m)", "r²SCAN": 1.54, "HSE06": 1.27, "DD-RSH-CAM": 1.05}, {"member": "YAl3N4 (Cm)", "note": "It was also given starting structures that our other runs suggested, which other members may have lacked.", "r²SCAN": 3.04, "HSE06": 2.76, "DD-RSH-CAM": 2.98}, {"member": "InAl7N8 (Cm)", "r²SCAN": 3.89, "HSE06": 3.61, "DD-RSH-CAM": 3.94}, {"member": "Al7BN8 (Cm)", "r²SCAN": 3.6, "HSE06": 3.36, "DD-RSH-CAM": 3.8}, {"member": "LaAlO3 (R-3c)", "note": "None was found in r²SCAN.", "HSE06": 5.39, "DD-RSH-CAM": 5.95}, {"member": "GaAl7N8 (Cm)", "r²SCAN": 3.97, "HSE06": 3.64, "DD-RSH-CAM": 4.01}, {"member": "ScAl7N8 (Cm)", "r²SCAN": 3.66, "HSE06": 3.39, "DD-RSH-CAM": 3.75}, {"member": "AlN (P6_3mc)", "r²SCAN": 3.91, "HSE06": 3.57, "DD-RSH-CAM": 3.98}, {"member": "Y3Al5O12 (Ia-3d)", "note": "It has no larger supercell.", "r²SCAN": 6.09, "HSE06": 5.75, "DD-RSH-CAM": 6.74}, {"member": "MgAl2O4 (Fd-3m)", "note": "It has no larger supercell.", "r²SCAN": 6.42, "HSE06": 6.04, "DD-RSH-CAM": 7.21}, {"member": "Al2O3 (R-3c)", "r²SCAN": 6.38, "HSE06": 5.93, "DD-RSH-CAM": 6.92}, {"member": "AlF3 (R-3c)", "note": "It has no larger supercell.", "r²SCAN": 8.38, "HSE06": 7.9, "DD-RSH-CAM": 11.07}], "agreement": {"margin": 0.05, "all methods": {"on_each_member's_sign": {"agree": 27, "disagree": 0}, "on_each_pair's_order": {"agree": 328, "disagree": 1, "too_close_to_tell": 22}}, "DD-RSH-CAM against HSE06": {"on_each_member's_sign": {"agree": 27, "disagree": 0}, "on_each_pair's_order": {"agree": 331, "disagree": 1, "too_close_to_tell": 19}, "mean_difference": 0.226, "mean_absolute_difference_as_percent_of_the_mean_size": 18.2, "mean_absolute_difference_in_changes_between_members_as_percent_of_their_mean_size": 28.2}, "r²SCAN against HSE06": {"on_each_member's_sign": {"agree": 21, "disagree": 0}, "on_each_pair's_order": {"agree": 200, "disagree": 0, "too_close_to_tell": 10}, "mean_difference": 0.292, "mean_absolute_difference_as_percent_of_the_mean_size": 10.8, "mean_absolute_difference_in_changes_between_members_as_percent_of_their_mean_size": 3.2}, "r²SCAN+rVV10 against HSE06": {"on_each_member's_sign": {"agree": 5, "disagree": 0}, "on_each_pair's_order": {"agree": 8, "disagree": 0, "too_close_to_tell": 2}, "mean_difference": 0.238, "mean_absolute_difference_as_percent_of_the_mean_size": 38.5, "mean_absolute_difference_in_changes_between_members_as_percent_of_their_mean_size": 17.9}}}, {"quantity": "formation energy from the elements at 0 K, with the Fermi level in mid-gap, in eV", "methods_and_checks": ["The guest comes from its element at 0 K, and any atom that it replaces returns to its own, so no compound limits their chemical potentials. The Fermi level is in the middle of HSE06's gap, and each method has its own lowest charge there. The elements have r²SCAN's structures and magnetic orders in each method, but for weak moments and moves worth under 0.05 eV, and any change that r²SCAN found in a larger supercell is added in each. Unless it's noted otherwise, the r²SCAN and rev-vdW-DF2 values are VASP's, shifted by our DFT code's difference from it on single points in r²SCAN. The HSE06 value comes from the same code and supercells as its levels, with no dispersion forces. The rev-vdW-DF2 value comes from single points in VASP on r²SCAN's structures and spins, at each charge within 0.5 eV of the lowest in r²SCAN. HSE06's and rev-vdW-DF2's formation energies haven't been checked against measurements."], "members": [{"member": "In3AlAs4 (P-43m)", "note": "The charge in mid-gap is 0 in r²SCAN+rVV10, 0 in HSE06, +1 in rev-vdW-DF2. HSE06's value rests on elemental Cr, and a hybrid is poorly suited to a magnetic metal.", "r²SCAN+rVV10": 1.8, "HSE06": 1.71, "rev-vdW-DF2": 1.9}, {"member": "GaAlSb2 (P-4m2)", "note": "The charge in mid-gap is 0 in r²SCAN+rVV10, −1 in HSE06, 0 in rev-vdW-DF2. HSE06's value rests on elemental Cr, and a hybrid is poorly suited to a magnetic metal.", "r²SCAN+rVV10": 1.77, "HSE06": 1.53, "rev-vdW-DF2": 2.06}, {"member": "Al2SbAs (P-4m2)", "note": "HSE06's value rests on elemental Cr, and a hybrid is poorly suited to a magnetic metal.", "r²SCAN+rVV10": 1.56, "HSE06": 1.42, "rev-vdW-DF2": 1.91}, {"member": "Ga7AlAs8 (F-43m)", "note": "The charge in mid-gap is 0 in r²SCAN, −1 in HSE06, 0 in rev-vdW-DF2. HSE06's value rests on elemental Cr, and a hybrid is poorly suited to a magnetic metal.", "r²SCAN": 1.89, "HSE06": 1.81, "rev-vdW-DF2": 2.13}, {"member": "Al4Sb3As (P-43m)", "note": "The charge in mid-gap is 0 in r²SCAN+rVV10, −1 in HSE06, 0 in rev-vdW-DF2. HSE06's value rests on elemental Cr, and a hybrid is poorly suited to a magnetic metal.", "r²SCAN+rVV10": 1.59, "HSE06": 1.45, "rev-vdW-DF2": 1.96}, {"member": "Ga3AlAs4 (P-43m)", "note": "The charge in mid-gap is 0 in r²SCAN, −1 in HSE06, 0 in rev-vdW-DF2. HSE06's value rests on elemental Cr, and a hybrid is poorly suited to a magnetic metal.", "r²SCAN": 1.87, "HSE06": 1.74, "rev-vdW-DF2": 2.18}, {"member": "Al8SbAs7 (F-43m)", "note": "HSE06's value rests on elemental Cr, and a hybrid is poorly suited to a magnetic metal.", "r²SCAN": 1.72, "HSE06": 1.68, "rev-vdW-DF2": 2.04}, {"member": "AlSb (F-43m)", "note": "The charge in mid-gap is −1 in r²SCAN+rVV10, −1 in HSE06, 0 in rev-vdW-DF2. HSE06's value rests on elemental Cr, and a hybrid is poorly suited to a magnetic metal.", "r²SCAN+rVV10": 1.76, "HSE06": 1.37, "rev-vdW-DF2": 2.16}, {"member": "GaAlAs2 (P-4m2)", "note": "The charge in mid-gap is 0 in r²SCAN, −1 in HSE06, 0 in rev-vdW-DF2. HSE06's value rests on elemental Cr, and a hybrid is poorly suited to a magnetic metal.", "r²SCAN": 1.91, "HSE06": 1.78, "rev-vdW-DF2": 2.19}, {"member": "AlAs (F-43m)", "note": "HSE06's value rests on elemental Cr, and a hybrid is poorly suited to a magnetic metal.", "r²SCAN": 1.9, "HSE06": 1.84, "rev-vdW-DF2": 2.23}, {"member": "InAl3As4 (P-43m)", "note": "The charge in mid-gap is 0 in r²SCAN, −1 in HSE06, 0 in rev-vdW-DF2. HSE06's value rests on elemental Cr, and a hybrid is poorly suited to a magnetic metal.", "r²SCAN": 1.75, "HSE06": 1.53, "rev-vdW-DF2": 2.06}, {"member": "Ga3AlP4 (P-43m)", "note": "The charge in mid-gap is 0 in r²SCAN, −1 in HSE06, 0 in rev-vdW-DF2. HSE06's value rests on elemental Cr, and a hybrid is poorly suited to a magnetic metal.", "r²SCAN": 1.91, "HSE06": 1.88, "rev-vdW-DF2": 2.17}, {"member": "InAlP2 (P-4m2)", "note": "The charge in mid-gap is 0 in r²SCAN, −1 in HSE06, 0 in rev-vdW-DF2. HSE06's value rests on elemental Cr, and a hybrid is poorly suited to a magnetic metal.", "r²SCAN": 1.74, "HSE06": 1.45, "rev-vdW-DF2": 2.03}, {"member": "AlP (F-43m)", "note": "HSE06's value rests on elemental Cr, and a hybrid is poorly suited to a magnetic metal.", "r²SCAN": 1.96, "HSE06": 1.93, "rev-vdW-DF2": 2.26}, {"member": "GaAl3P4 (P-43m)", "note": "HSE06's value rests on elemental Cr, and a hybrid is poorly suited to a magnetic metal.", "r²SCAN": 1.97, "HSE06": 1.93, "rev-vdW-DF2": 2.25}, {"member": "InAl3P4 (P-43m)", "note": "HSE06's value rests on elemental Cr, and a hybrid is poorly suited to a magnetic metal.", "r²SCAN": 1.81, "HSE06": 1.73, "rev-vdW-DF2": 2.08}, {"member": "YAl3N4 (Cm)", "note": "The charge in mid-gap is +1 in r²SCAN, 0 in HSE06, +1 in rev-vdW-DF2. HSE06's value rests on elemental Cr, and a hybrid is poorly suited to a magnetic metal. It was also given starting structures that our other runs suggested, which other members may have lacked.", "r²SCAN": 2.16, "HSE06": 2.27, "rev-vdW-DF2": 2.34}, {"member": "InAl7N8 (Cm)", "note": "The charge in mid-gap is +1 in r²SCAN, 0 in HSE06, +1 in rev-vdW-DF2. HSE06's value rests on elemental Cr, and a hybrid is poorly suited to a magnetic metal.", "r²SCAN": 2.69, "HSE06": 2.89, "rev-vdW-DF2": 2.84}, {"member": "Al7BN8 (Cm)", "note": "The charge in mid-gap is +1 in r²SCAN, 0 in HSE06, +1 in rev-vdW-DF2. HSE06's value rests on elemental Cr, and a hybrid is poorly suited to a magnetic metal.", "r²SCAN": 2.66, "HSE06": 2.73, "rev-vdW-DF2": 2.92}, {"member": "LaAlO3 (R-3c)", "note": "HSE06's value rests on elemental Cr, and a hybrid is poorly suited to a magnetic metal.", "r²SCAN": 2.24, "HSE06": 1.99, "rev-vdW-DF2": 2.78}, {"member": "GaAl7N8 (Cm)", "note": "The charge in mid-gap is +1 in r²SCAN, 0 in HSE06, +1 in rev-vdW-DF2. HSE06's value rests on elemental Cr, and a hybrid is poorly suited to a magnetic metal.", "r²SCAN": 3.07, "HSE06": 3.06, "rev-vdW-DF2": 3.22}, {"member": "ScAl7N8 (Cm)", "note": "The charge in mid-gap is +1 in r²SCAN, 0 in HSE06, +1 in rev-vdW-DF2. HSE06's value rests on elemental Cr, and a hybrid is poorly suited to a magnetic metal.", "r²SCAN": 2.84, "HSE06": 2.77, "rev-vdW-DF2": 3.01}, {"member": "AlN (P6_3mc)", "note": "The charge in mid-gap is +1 in r²SCAN, 0 in HSE06, +1 in rev-vdW-DF2. HSE06's value rests on elemental Cr, and a hybrid is poorly suited to a magnetic metal.", "r²SCAN": 3.21, "HSE06": 3.09, "rev-vdW-DF2": 3.37}, {"member": "Y3Al5O12 (Ia-3d)", "note": "HSE06's value rests on elemental Cr, and a hybrid is poorly suited to a magnetic metal. It has no larger supercell.", "r²SCAN": 2.2, "HSE06": 1.9, "rev-vdW-DF2": 2.81}, {"member": "MgAl2O4 (Fd-3m)", "note": "HSE06's value rests on elemental Cr, and a hybrid is poorly suited to a magnetic metal. It has no larger supercell.", "r²SCAN": 2.16, "HSE06": 1.9, "rev-vdW-DF2": 2.76}, {"member": "Al2O3 (R-3c)", "note": "HSE06's value rests on elemental Cr, and a hybrid is poorly suited to a magnetic metal.", "r²SCAN": 2.4, "HSE06": 2.12, "rev-vdW-DF2": 3.0}, {"member": "AlF3 (R-3c)", "note": "HSE06's value rests on elemental Cr, and a hybrid is poorly suited to a magnetic metal. It has no larger supercell.", "r²SCAN": 3.17, "HSE06": 2.83, "rev-vdW-DF2": 3.8}], "agreement": {"margin": 0.1, "all methods": {"on_each_member's_sign": {"agree": 27, "disagree": 0}, "on_each_pair's_order": {"agree": 242, "disagree": 13, "too_close_to_tell": 96}}, "rev-vdW-DF2 against HSE06": {"on_each_member's_sign": {"agree": 27, "disagree": 0}, "on_each_pair's_order": {"agree": 245, "disagree": 13, "too_close_to_tell": 93}, "mean_difference": 0.449, "mean_absolute_difference_as_percent_of_the_mean_size": 22.5, "mean_absolute_difference_in_changes_between_members_as_percent_of_their_mean_size": 52.9}, "r²SCAN against HSE06": {"on_each_member's_sign": {"agree": 22, "disagree": 0}, "on_each_pair's_order": {"agree": 169, "disagree": 2, "too_close_to_tell": 60}, "mean_difference": 0.108, "mean_absolute_difference_as_percent_of_the_mean_size": 6.7, "mean_absolute_difference_in_changes_between_members_as_percent_of_their_mean_size": 28.6}, "r²SCAN+rVV10 against HSE06": {"on_each_member's_sign": {"agree": 5, "disagree": 0}, "on_each_pair's_order": {"agree": 3, "disagree": 0, "too_close_to_tell": 7}, "mean_difference": 0.2, "mean_absolute_difference_as_percent_of_the_mean_size": 13.4, "mean_absolute_difference_in_changes_between_members_as_percent_of_their_mean_size": 88.6}}}]}